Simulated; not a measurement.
{"formula": "UOF4", "space_group": "R3m", "property": "Raman spectrum", "method": {"name": "harmonic modes at Γ, from force constants, Born charges and Raman tensors by perturbation theory in r²SCAN, with Placzek's formula for a powder's areas at 532 nm and 300 K, off resonance", "program": "The DFT code, with our own scripts for the modes, their symmetries and their areas", "known_error": "In our tests on 40 insulators, half of 110 measured Raman lines were met within 1.4%, and nine in ten within 7%; the line of largest area was the one that is measured strongest in 8 of 10 crystals (whose spectra we took from memory), and no efficiency was set against a measured one."}, "notes": ["Strongest means of largest area. Widths aren't calculated, and a narrow line may stand taller.", "Only a few kinds of bond are examined in naming a mode's motion, so it may also stretch others.", "The vibrations are calculated without spin–orbit coupling, which can shift them with such heavy atoms.", "Stability away from Γ wasn't calculated.", "The remaining notes are on the crystal's structure and ground state.", "Where empty 5f levels set the gap, that in r²SCAN can be far narrower than a hybrid functional's, and we haven't tested it against measurement.", "With spin–orbit coupling a gap in r²SCAN is usually too narrow, so it needn't be nearer the real one than the gap without."], "caution": "Some of these results are doubtful; see the notes after them.", "values": {"lines_allowed_by_symmetry": 27, "strongest_line_cm-1": 907, "strongest_line_percent_of_area": 15, "strongest_line_efficiency_1e-9_per_cm_per_sr": 56, "total_efficiency_1e-9_per_cm_per_sr": 370, "lines": [{"frequency_cm-1": 10, "symmetry": "E", "area_percent_of_strongest": null, "kinetic_energy_and_motion": "F 68%, U 25%"}, {"frequency_cm-1": 45, "symmetry": "A1", "area_percent_of_strongest": null, "kinetic_energy_and_motion": "F 51%, U 35%"}, {"frequency_cm-1": 57, "symmetry": "E", "area_percent_of_strongest": 14, "kinetic_energy_and_motion": "F 59%, U 29%"}, {"frequency_cm-1": 76, "symmetry": "E", "area_percent_of_strongest": 19, "kinetic_energy_and_motion": "F 50%, U 46%"}, {"frequency_cm-1": 84, "symmetry": "A1", "area_percent_of_strongest": 19, "kinetic_energy_and_motion": "F 48%, U 47%"}, {"frequency_cm-1": 115, "symmetry": "E", "area_percent_of_strongest": 37, "kinetic_energy_and_motion": "F 53%, U 28%, O 19%"}, {"frequency_cm-1": 134, "symmetry": "E", "area_percent_of_strongest": 80, "kinetic_energy_and_motion": "F 74%, U 22%"}, {"frequency_cm-1": 142, "symmetry": "E", "area_percent_of_strongest": 47, "kinetic_energy_and_motion": "F 87%"}, {"frequency_cm-1": 181, "symmetry": "E", "area_percent_of_strongest": "<1", "kinetic_energy_and_motion": "F 91%"}, {"frequency_cm-1": 191, "symmetry": "E", "area_percent_of_strongest": 15, "kinetic_energy_and_motion": "F 83%"}, {"frequency_cm-1": 191, "symmetry": "A1", "area_percent_of_strongest": 15, "kinetic_energy_and_motion": "F 93%"}, {"frequency_cm-1": 200, "symmetry": "A1", "area_percent_of_strongest": 8, "kinetic_energy_and_motion": "F 91%"}, {"frequency_cm-1": 211, "symmetry": "E", "area_percent_of_strongest": 17, "kinetic_energy_and_motion": "O 65%, F 22%"}, {"frequency_cm-1": 221, "symmetry": "A1", "area_percent_of_strongest": 9, "kinetic_energy_and_motion": "O 73%, F 17%"}, {"frequency_cm-1": 235, "symmetry": "E", "area_percent_of_strongest": 1, "kinetic_energy_and_motion": "O 47%, F 28%, U 25%"}, {"frequency_cm-1": 258, "symmetry": "A1", "area_percent_of_strongest": 22, "kinetic_energy_and_motion": "F 93%"}, {"frequency_cm-1": 259, "symmetry": "E", "area_percent_of_strongest": 27, "kinetic_energy_and_motion": "F 97%"}, {"frequency_cm-1": 271, "symmetry": "E", "area_percent_of_strongest": 23, "kinetic_energy_and_motion": "F 82%, O 16%"}, {"frequency_cm-1": 326, "symmetry": "A1", "area_percent_of_strongest": 13, "kinetic_energy_and_motion": "F 98%"}, {"frequency_cm-1": 328, "symmetry": "E", "area_percent_of_strongest": 12, "kinetic_energy_and_motion": "F 98%"}, {"frequency_cm-1": 460, "symmetry": "E", "area_percent_of_strongest": "<1", "kinetic_energy_and_motion": "F 95%"}, {"frequency_cm-1": 543, "symmetry": "E", "area_percent_of_strongest": 23, "kinetic_energy_and_motion": "F 92%"}, {"frequency_cm-1": 554, "symmetry": "A1", "area_percent_of_strongest": 2, "kinetic_energy_and_motion": "F 92%"}, {"frequency_cm-1": 642, "symmetry": "E", "area_percent_of_strongest": 35, "kinetic_energy_and_motion": "F 94%"}, {"frequency_cm-1": 647, "symmetry": "A1", "area_percent_of_strongest": 96, "kinetic_energy_and_motion": "F 93%"}, {"frequency_cm-1": 907, "symmetry": "A1", "area_percent_of_strongest": 100, "kinetic_energy_and_motion": "O 92%; stretches U–O"}, {"frequency_cm-1": 916, "symmetry": "E", "area_percent_of_strongest": 27, "kinetic_energy_and_motion": "O 90%; stretches U–O"}], "optical_modes_by_where_symmetry_allows_them": {"Raman and infrared": "10A1 + 17E", "neither Raman nor infrared": "7A2"}, "mean_electronic_permittivity": 2.57}, "structure": {"cell": {"a": 13.348, "c": 5.68}, "sites": [["U", "9b", 0.1379, 0.8621, 0], ["O", "9b", 0.196, 0.804, 0.2012], ["F", "9b", 0.0748, 0.9252, 0.7718], ["F", "9b", 0.0774, 0.9226, 0.261], ["F", "18c", 0.0912, 0.3801, 0.7485]], "relaxed_in": "r²SCAN", "starting_structure": "a measured one from the Crystallography Open Database"}, "ground_state": {"method": "r²SCAN", "program": "dft", "energy_above_hull_meV_per_atom": 27, "magnetic_order": "none"}, "notes_on_the_results": {"notes": ["Its lines under 50 cm⁻¹ aren't counted among the strongest, in the shares or in the efficiencies. They lie close to the laser's own line, and their areas go nearly as the inverse square of an unsure frequency. As calculated, and in percent of the strongest line above 50 cm⁻¹, those areas are 53 at 10 and 37 at 45 cm⁻¹.", "The line at 647 cm⁻¹ is 96% as strong as the strongest, so a small error could make them change places.", "In the vibration at 907 cm⁻¹, with the largest move of an atom taken as 0.1 Å, the first-order changes of length include +0.11 Å for U–O (1.76 Å long).", "For the three strongest lines above 50 cm⁻¹, the sites with at least 15% of the kinetic energy are: O (92%) in the A1 line at 907 cm⁻¹; F1 (79%) in the A1 line at 647 cm⁻¹; F2 (35%), F1 (25%) and U (22%) in the E line at 134 cm⁻¹. An element's sites are numbered in the structure's order.", "With a least direct gap of only 2.87 eV in r²SCAN, the Raman strengths are rough, and in our test a gap of 1.2 eV gave ZnO the wrong strongest line. They grow fast as a gap narrows, so any error in the gap shows in them, and a laser of 2.33 eV that is near the real gap, or above it, gives other strengths, by resonance.", "A compound of uranium(VI) may be coloured, and near resonance with the laser, even where its calculated gap is wide. In our own test HSE06 gave Cs₂UO₂Cl₄, in space group C2/m, a gap of 4.2 eV, whereas that crystal starts to absorb at 2.5 eV (as quoted by Oher et al., arXiv:1912.05408).", "The lowest frequency is too near zero to tell whether the crystal would distort, since for such a vibration a real one under 20 cm⁻¹ can't be told from an imaginary one.", "The polar mode at 10 cm⁻¹ is so soft that a small error in the forces would move it far.", "Polar modes are given at their transverse frequencies, with only the Raman area that is scattered within about 15 cm⁻¹ of those. Their longitudinal and oblique waves scatter at other frequencies, up to 924 cm⁻¹, and are left out of the lines, the total and the shares."]}, "run_times": {"this_property": ["r²SCAN DFPT Γ-point phonons, permittivity and Born charges with their ground state (18 atoms, 80 k-points, 96-point k-mesh for the field's response in a reduced basis): 14 min on 16 vCPUs (AMD EPYC).", "r²SCAN DFPT Raman tensors and χ⁽²⁾ with their ground state (18 atoms, 4×4×4 k-mesh, 4×4×4 k-mesh for the field's response in a reduced basis): 10 min on 16 vCPUs (AMD EPYC).", "Together these used 6.5 vCPU-hours."]}}